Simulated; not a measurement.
{"formula": "DyCu3S3", "space_group": "R-3", "property": "refractive index and optical absorption", "method": {"name": "r²SCAN by independent particles, moved to HSE06's gap, without excitons, local fields, phonons or spin–orbit coupling", "program": "our DFT code", "known_error": "We have no test with 4f electrons held in the core, and in our tests on 54 other crystals with direct gaps over 1.2 eV, it missed the refractive index measured below the gap by 3% on average."}, "notes": ["The 4f electrons of Dy are held in the core, so every transition from or to them is missing, and the real crystal can absorb light below these onsets.", "The onsets share the error of HSE06's gap. In our tests on 80 compounds of Cu or Ag, HSE06 missed the measured gap by 0.35 eV on average, and was usually too narrow.", "The remaining notes are on the crystal's structure and ground state.", "Dy is calculated as trivalent, with its 4f electrons held in the core, so their moment and levels are left out. Its PAW file is pslibrary's, regenerated with an added f projector that was set by agreement with VASP.", "r²SCAN puts Cu's and Ag's filled d levels too high, so such a compound's gap is typically 0.6 to 1.1 eV too narrow, and can close."], "values": {"refractive_index_at_long_wavelengths": 2.83, "electronic_permittivity": 7.99, "refractive_index_at_589_nm": 3.14, "refractive_index_at_589_nm_by_polarisation": {"across c": 3.07, "along c": 3.29}, "birefringence_at_long_wavelengths": 0.131, "birefringence_at_589_nm": 0.221, "abbe_number": null, "onset_of_direct_absorption_at_1_per_μm_eV": 2.69, "onset_above_band_gap_eV": 0.5, "onset_of_direct_absorption_at_10_per_μm_eV": 2.94, "direct_absorption_at_589_nm_per_μm": 0, "efficiency_of_an_ideal_solar_cell_0.5_μm_thick_by_direct_absorption_percent": 8.2}, "structure": {"cell": {"a": 6.654, "c": 19.056}, "sites": [["Dy", "6c", 0, 0, 0.1665], ["Cu", "18f", 0.0005, 0.339, 0.6231], ["S", "18f", 0.0009, 0.3332, 0.4159]], "relaxed_in": "r²SCAN", "starting_structure": "a calculated one from the Materials Project"}, "ground_state": {"method": "r²SCAN", "program": "our DFT code", "energy_above_hull_meV_per_atom": 0, "magnetic_order_without_4f_moments": "none"}, "notes_on_the_results": {"notes": ["Every transition is moved up by 0.77 eV, which makes the least direct gap 2.50 eV, as in HSE06. The band gap in HSE06 is 2.19 eV, and without phonons nothing is absorbed between the two.", "The transition across r²SCAN's least direct gap, at Γ, is allowed: its Kane energy 2|p|²/m is 1.21 eV, as a mean over polarisations (1.8 across c and 0.00 along c). That is summed over the 2 transitions within about 0.03 eV of the lowest.", "The polarisations' onsets lie close together: their spread, from where one reaches 1 per μm to where all do, is 0.03 eV.", "Up to 10 eV, the mean ε₂, smoothed by 0.1 eV, has peaks of 11 at 3.3 eV, 9.2 at 4.7 eV, 6.7 at 7.3 eV and 7.4 at 9.3 eV.", "The mean index rises by 0.3902 from 656 to 486 nm, for an Abbe number of 5.5, which doesn't count, since the crystal absorbs at or near those wavelengths.", "Sunlight (AM1.5G) offers 10.7 mA/cm² above the band gap of 2.19 eV, of which a film 500 nm thick on a mirror, with no reflection at its front, absorbs 4.8 by direct transitions. With only the radiative loss of a perfect absorber with that gap, a film's efficiency would be 8.2%. With so indirect a gap a real film also absorbs with a phonon's help, as silicon does, and could be far more efficient.", "The remaining notes are on the crystal's structure and ground state.", "An estimate puts this formula's other structure higher. It rests on a stored DFT result in VASP's r²SCAN, shifted by a fit to the scale of our DFT code's r²SCAN. Only the shift depends on a structure that a learned potential relaxed."]}, "run_times": {"this_property": ["Our DFT code, HSE06 single point with band energies (14 atoms, 50 k-points, bands at 4 k-points): 67 s on 16 vCPUs (AMD EPYC).", "Our DFT code, r²SCAN single point with independent-particle optics (14 atoms, 81 k-points, 146 bands, k·p interpolation between the k-points): 90 s on 4 vCPUs (Intel Xeon Platinum 8488C).", "Our DFT code, r²SCAN single point with independent-particle optics (14 atoms, 81 k-points, 1 k-point for the optics, 32 empty bands): 37 s on 4 vCPUs (Intel Xeon).", "Together these used 26 vCPU-minutes."]}}